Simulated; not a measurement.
{"formula": "FrRa2Zn2F9", "space_group": "R3m", "property": "refractive index and optical absorption", "method": {"name": "r²SCAN by independent particles, moved to HSE06's gap, without excitons, local fields, phonons or spin–orbit coupling", "program": "dft", "known_error": "In our tests on 54 crystals with direct gaps over 1.2 eV, it missed the refractive index measured below the gap by 3% on average, while Abbe numbers were about a quarter too high, and absorption near the edge was often only half the measured."}, "notes": ["The onsets rest on HSE06's gap, which is too narrow in such halides, and leave out excitons, which lower a real edge and so take back part of that error. In our tests on five, that gap lay from 1.5 eV under the measured edge of absorption to 0.3 above it.", "The remaining notes are on the crystal's structure and ground state.", "Nearly all the compounds of Fr and Ra from which the hull is built are copies of like elements' compounds, so a missing competing phase is likelier than usual.", "The gap of a halide in r²SCAN is typically 25 to 35% too narrow, by our tests.", "With spin–orbit coupling a gap in r²SCAN is usually too narrow, so it needn't be nearer the real one than the gap without."], "caution": "Some of these results are doubtful; see the notes after them.", "values": {"refractive_index_at_long_wavelengths": 1.59, "electronic_permittivity": 2.53, "refractive_index_at_589_nm": 1.6, "birefringence_at_long_wavelengths": 0.004, "birefringence_at_589_nm": 0.005, "abbe_number": 89, "onset_of_direct_absorption_at_1_per_μm_eV": 7.62, "onset_above_band_gap_eV": 0.65, "onset_of_direct_absorption_at_10_per_μm_eV": 8.54, "direct_absorption_at_589_nm_per_μm": 0, "efficiency_of_an_ideal_solar_cell_0.5_μm_thick_by_direct_absorption_percent": 0.0}, "structure": {"cell": {"a": 5.991, "c": 21.732}, "sites": [["Fr", "3a", 0, 0, 0], ["Ra", "3a", 0, 0, 0.2154], ["Ra", "3a", 0, 0, 0.4235], ["Zn", "3a", 0, 0, 0.6084], ["Zn", "3a", 0, 0, 0.825], ["F", "9b", 0.1595, 0.8405, 0.5444], ["F", "9b", 0.1652, 0.8348, 0.3173], ["F", "9b", 0.1652, 0.8348, 0.7805]], "relaxed_in": "r²SCAN", "starting_structure": "a guess, made by putting other elements into another crystal's structure, with its cell estimated from like compounds, by learned potentials and a fit to DFT's volumes"}, "ground_state": {"method": "r²SCAN", "program": "dft", "energy_above_hull_meV_per_atom": 15, "magnetic_order": "none"}, "notes_on_the_results": {"notes": ["Every transition is moved up by 1.50 eV, which makes the least direct gap 6.97 eV, as in HSE06. That is also its band gap.", "The transition across r²SCAN's least direct gap, at Γ, is weak: its Kane energy 2|p|²/m is 0.08 eV, as a mean over polarisations (0.12 across c and 0.00 along c). That is summed over the 2 transitions within about 0.03 eV of the lowest. The first transition at that point whose mean Kane energy is 1 eV or more lies 0.80 eV higher.", "Direct absorption that is under 1 per μm, but can still matter in a thick piece, begins at the least direct gap of 6.97 eV.", "Some polarisation reaches 1 per μm at 7.54 eV, and at 7.76 eV all of them do, a spread of 0.22 eV. By axis, it is first reached at 7.54 eV across c and 7.76 eV along c.", "Up to 14 eV, the mean ε₂, smoothed by 0.1 eV, has peaks of 1.7 at 10.0 eV and 2.5 at 11.9 eV.", "Spin–orbit coupling, which is left out, narrows the least direct gap by 0.55 eV, and may move the onsets by as much."]}, "run_times": {"this_property": ["HSE06 single point with band energies (14 atoms, 25 k-points, bands at 3 k-points): 14 s on 16 vCPUs (AMD EPYC).", "r²SCAN single point with independent-particle optics, 2 runs (14 atoms, 108 k-points): 58 s (1 k-point for the optics, 39 empty bands) and 16 min (57 empty bands, k·p interpolation between the k-points) on 4 vCPUs (Intel Xeon).", "Together these used 71 vCPU-minutes."]}}